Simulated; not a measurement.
{"step": "Al(hfac)Cl* → Al(hfac)* + Cl*", "abbreviations": {"hfac": "hexafluoroacetylacetonate, C5HO2F6"}, "face": "η₂-CuAl(001)", "about": "Part of a network of reactions for the thermal atomic layer deposition of CuAl on itself. The slab was cut from the crystal at rev-vdW-DF2's lattice (a = 12.064, b = 4.085, c = 6.914 Å), and is 11.3 Å thick, with its lowest 70% of atoms held and Al and Cu outermost. That cell is monoclinic, with β = 124.9°. In rev-vdW-DF2 it had the lowest surface energy of 43 endings of 6 low-index faces that aren't polar, each in its smallest cell, at chemical potentials midway between those of the film's equilibria with its two neighbouring solids. In rev-vdW-DF2's tests of this slab with Cl, CO and an adatom, a finer k-mesh than the energies' moved an energy of adsorption by up to 0.02 eV (1.6%), a wider cell (where the site was the same) by 0.01 eV (1.1%), and more held layers by 0.05 eV (3.6%), where the percentages are of those energies' mean size. The film is taken to be this form of the crystal, though it may grow in another, or be amorphous.", "method": "Plane-wave PAW DFT in our DFT code. rev-vdW-DF2 made the structures and vibrations, from starts that learned potentials proposed, and r²SCAN+rVV10, optB88-vdW and RPBE are single points on those structures. optB88-vdW is close kin to rev-vdW-DF2, so their agreement shows little, and RPBE has no dispersion, so it binds large fragments too weakly. A star marks what is adsorbed. Each fragment is alone in its cell on a clean face, where a film that grows is crowded and rough. Energies are electronic, with no zero-point energy unless they say so. The slab is Al72Cu66, with its lowest 96 atoms held, in a cell of 1.48 nm² by 30 Å, with a dipole correction. Its k-mesh is 2×2 shifted for structures and 3×3 shifted for energies, which are extrapolated from a Gaussian smearing of 0.2 eV. Each energy had a search for lower electronic states. rev-vdW-DF2's also tested for a magnet, and the other methods have spin only where it found one. Wavenumbers are with the slab held still, so by the reduced mass the stretch of a bond to one of its atoms is too low, by up to about half where that atom is much the lighter. Reactants and products are each at their lowest found, and apart, from runs that aren't among those timed here. Atoms count as bonded within 1.22 times the sum of their covalent radii plus 0.1 Å, and hollows of different stacking aren't told apart.", "search": "The learned potential PET-MAD began 18 scans and 40 guesses with the bonds half made, and refined the lowest, which it also tried at 24 other places. Another learned potential climbed from 32 copies of the lowest tops. DFT tried 3 of the lowest paths, and a lower one may exist. Moves between sites and conformers are taken to be faster than the step. One calculator jumped between all these structures, which is the likely cause of any warning on its trajectory's energy.", "known_errors": ["Against 15 barriers of small molecules on Ru, Rh, Ir and NiAl, derived from measurements (three are those of functionals that match molecular beams, one of them RPBE), the mean absolute error was 0.41 eV (46% of the mean size) in rev-vdW-DF2, 0.50 (55%) in r²SCAN+rVV10, 0.35 (39%) in optB88-vdW and 0.16 (18%) in RPBE. On average rev-vdW-DF2 put the 7 from the gas 0.56 eV (77%) too low, the 5 splittings on the surface 0.29 eV (31%) too low and the 3 recombinations 0.28 eV (22%) too high. In rev-vdW-DF2, 29 differences between them of over 0.2 eV (0.87 on average) were 58% off, and 86% had the right sign. So rev-vdW-DF2 missed our pass mark (0.2 eV and 25%, with differences under 50% off and 85% right in sign). RPBE met it. Trends between faces are barely tested. No measured case had a halogen, a precursor or a large ligand, or was on Mo or a silicide.", "In all 26 whole reactions that were checked against tabulated enthalpies (of metal halides, carbonyls and RuO₄), all four methods put the way from the gaseous precursor to the film too far uphill, by a mean 1.6 to 1.9 eV a molecule (47% to 57% of the mean size). Their spread doesn't show this error, and how it's shared among the steps is unknown.", "A random 162 steps were searched again on PET-MAD alone, about three times as hard and from another seed. In rev-vdW-DF2 its top was over 0.1 eV lower (about 14% of a typical barrier) in 24, and that much higher in 11. Only 10 of the lower ones were converged saddles that lead to the products, and those were at most 0.5 eV lower.", "As a test of the program alone, VASP made r²SCAN+rVV10 single points on the same structures for 1099 steps of smaller fragments without spin. Its barriers differed from our DFT code's by a mean 0.004 eV (0.6% of their mean size), and by at most 0.03."], "outcome": "The top is a saddle that was converged on DFT's forces, with a negative curvature along its mode. DFT relaxations from its two sides gave the structures before and after it. Those could stop at 0.05 eV/Å, so either may be a shelf and no true minimum.", "top_above_the_reactants_eV": {"rev-vdW-DF2": 0.63, "r²SCAN+rVV10": 0.91, "optB88-vdW": 0.62, "RPBE": 0.8, "range": "0.29 eV, 39% of their mean size (0.29 eV without RPBE)"}, "reaction_energy_eV": {"rev-vdW-DF2": 0.51, "r²SCAN+rVV10": 0.73, "optB88-vdW": 0.5, "RPBE": 0.52, "range": "0.23 eV, 41% of their mean size (0.23 eV without RPBE)", "signs": "agree"}, "rates": {"about": "By transition-state theory, at kT/h over the highest in free energy of the top and the two sides, with no tunnelling, diffusion or count of equivalent paths. Where two fragments meet, a constant is per site, and is to be multiplied by both coverages. The adsorbate's atoms vibrate harmonically on a rigid slab, with imaginary modes and those under 50 cm⁻¹ raised to that, which understates the entropy of what is loosely bound.", "°C": [200, 300, 400], "forward": {"rev-vdW-DF2_zero_point_change_to_the_top_eV": -0.03, "rev-vdW-DF2_prefactor_over_the_top_at_300_°C_per_s": "2.9e+12", "log10_rate_constant_per_s": {"rev-vdW-DF2": [6.0, 7.2, 8.0], "r²SCAN+rVV10": [3.1, 4.7, 5.9], "optB88-vdW": [6.1, 7.3, 8.1], "RPBE": [4.2, 5.7, 6.7], "range": [3.0, 2.6, 2.2], "range_without_RPBE": [3.0, 2.6, 2.2]}}, "backward": {"rev-vdW-DF2_zero_point_change_to_the_top_eV": 0.0, "rev-vdW-DF2_prefactor_over_the_top_at_300_°C_per_s": "8.8e+11", "log10_rate_constant_per_s": {"rev-vdW-DF2": [10.6, 10.9, 11.0], "r²SCAN+rVV10": [10.1, 10.4, 10.7], "optB88-vdW": [10.7, 10.9, 11.1], "RPBE": [9.0, 9.5, 9.9], "range": [1.7, 1.4, 1.2], "range_without_RPBE": [0.6, 0.5, 0.4]}}}, "in_rev-vdW-DF2": {"apart": {"Al(hfac)Cl*": "Al to 2 Al and 1 Cu; O to 1 Al (×2); C to 1 Al", "Al(hfac)*": "Al to 1 Al and 1 Cu; O to 1 Al (×2); C to 1 Al", "Cl*": "Cl to 1 Al"}, "along_the_path": {"before": {"eV_against_the_top_on_the_structures_mesh": -0.47, "parting_Al1–Cl2_Å": 2.11, "bonded": "Al to 1 Al and 1 Cu; O to 1 Al (×2); C to 1 Al"}, "top": {"eV_against_the_top_on_the_structures_mesh": 0.0, "parting_Al1–Cl2_Å": 3.28, "bonded": "Al to 2 Al and 1 Cu; Cl to 1 Al; O to 1 Al (×2); C to 1 Al"}, "after": {"eV_against_the_top_on_the_structures_mesh": -0.04, "parting_Al1–Cl2_Å": 3.66, "bonded": "Al to 1 Al and 1 Cu; Cl to 2 Al; O to 1 Al (×2); C to 1 Al"}}, "at_the_top": {"bonds_to_the_slab_Å": {"Al1–Cu(s)": [2.5], "Al1–Al(s)": [2.75, 3.17], "Cl2–Al(s)": [2.27], "O3–Al(s)": [1.88], "C4–Al(s)": [2.19], "O8–Al(s)": [1.92]}, "own_bonds_Å": {"Al1–O3": 1.91, "O3–C4": 1.46, "C4–C5": 1.48, "C5–C7": 1.35, "Al1–O8": 1.92, "C7–O8": 1.4, "C7–C9": 1.51, "C9–F10": 1.36, "C9–F11": 1.35, "C9–F12": 1.36, "C4–C13": 1.52, "C13–F14": 1.36, "C13–F15": 1.36, "C13–F16": 1.37}, "bader_charge_e": -2.19, "bader_charges_e": {"Al1": 1.33, "Cl2": -0.83, "O3": -1.42, "C4": 0.01, "C5": -0.01, "C7": 0.45, "O8": -1.44, "C9": 1.74, "F10": -0.64, "F11": -0.63, "F12": -0.62, "C13": 1.7, "F14": -0.64, "F15": -0.62, "F16": -0.66}, "work_function_eV": {"clean": 4.1, "with_it": 4.65}, "d_band_centre_of_the_bonded_atoms_when_clean_eV": -3.42, "largest_move_of_a_slab_atom_Å": 0.42, "wavenumbers_cm-1": "20i 35 40 53 56 62 83 94 102 144 150 156 193 220 243 270 283 297 320 335 357 397 419 470 486 495 517 562 589 615 631 684 732 776 838 865 918 995 1044 1052 1076 1094 1129 1174 1258 1292 1624 3105", "structure_Å": "Al1 0.00 0.00 1.99; Cl2 1.69 -2.81 2.11; O3 -0.31 1.86 1.68; C4 0.48 3.02 2.06; C5 1.70 2.62 2.80; H6 2.13 3.35 3.48; C7 2.31 1.43 2.71; O8 1.88 0.38 1.90; C9 3.45 1.03 3.62; F10 4.51 0.52 2.93; F11 3.91 2.08 4.34; F12 3.06 0.06 4.48; C13 -0.38 3.88 2.99; F14 0.30 4.99 3.38; F15 -0.77 3.23 4.11; F16 -1.53 4.31 2.39; Al(s) 0.54 -2.53 0.17; Al(s) -0.94 1.56 -0.06; Cu(s) -1.50 -0.94 0.21; Al(s) 1.17 4.12 0.30; Al(s) 2.61 0.41 0.12"}}, "notes": ["Whatever has over nine atoms other than H is in a wider cell than the rest. Each energy is taken against its own cell's clean slab."], "run_times": ["a search for a fragment's poses with the learned potential PET-MAD (154 atoms): 3,319 s on 16 vCPUs (Intel Xeon).", "a search for a step's saddles with the learned potential PET-MAD (154 atoms): 1,531 s on 16 vCPUs (AMD EPYC).", "rev-vdW-DF2 search for a saddle and its ends in our DFT code, with the learned potential PET-MAD choosing the steps, 2 runs (154 atoms): 955 to 1,641 s each on 16 vCPUs (AMD EPYC).", "rev-vdW-DF2 relaxation of a slab in our DFT code (138 atoms): 83 s on 16 vCPUs (AMD EPYC).", "rev-vdW-DF2 single point on a slab in our DFT code, with a search for lower electronic states, 3 runs (138 to 154 atoms): 58 to 2,024 s each on 16 vCPUs (AMD EPYC, Intel Xeon).", "r²SCAN+rVV10 single point on a slab in our DFT code, with a search for lower electronic states, 2 runs (138 to 154 atoms): 311 to 811 s each on 16 vCPUs (AMD EPYC, Intel Xeon).", "optB88-vdW single point on a slab in our DFT code, with a search for lower electronic states, 2 runs (138 to 154 atoms): 238 to 307 s each on 16 vCPUs (Intel Xeon).", "RPBE single point on a slab in our DFT code, with a search for lower electronic states, 2 runs (138 to 154 atoms): 166 to 258 s each on 16 vCPUs (Intel Xeon).", "searches for saddles and their ends with a learned potential, and not DFT (154 atoms): 22 s on one shared H100.", "rev-vdW-DF2 force constants of an adsorbate by finite differences in our DFT code, 3 runs (154 atoms): 1,011 to 2,411 s each on 16 vCPUs (AMD EPYC, Intel Xeon)."]}